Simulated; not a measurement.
{"property": "core-level binding energies and their shifts (XPS)", "surface": "aminated monoclinic HfO₂(001), with 3.8 bridging NH₂ and 3.8 bridging OH per nm²", "species": "HCOOH (formic acid), after a reaction on the surface. It is split into CHO2 (bonded to the surface's Hf) and H (bonded to the surface's N). Within the adsorbate 1 O–H bond opened. Within the slab 1 Hf–N bond opened.", "structure_from": "r²SCAN+rVV10 in our DFT code relaxed it, after a search with a learned potential. That search was for the whole adsorbate and met this product on the way, so other products may lie lower, and the barrier to it wasn't calculated. In that functional it lies at -1.85 eV from the clean slab and the free adsorbate.", "series": ["Core levels of the products of the adsorption of HCOOH on monoclinic HfO₂(001), changing how the surface is ended"], "slab": "The slab was cut from the bulk crystal, with 4 trilayers, of which the lowest is held. NH₃ was split on it, at places that were sought with the learned potential PET-MAD and ranked in r²SCAN+rVV10. Its back has the same ending, which is held too. Here its cell has 26 H, 8 N, 66 O, 32 Hf and C in all, on 1.06 nm², which makes 0.95 of the added species per nm². The clean face is metastable, as a rearranged form of a slab of 128 atoms lies about 0.5 eV lower in r²SCAN+rVV10.", "definition": "A binding energy is the energy that takes one electron out of that atom's core shell, with the other electrons relaxed and the nuclei held, as in the main line of an X-ray photoelectron spectrum (XPS). It counts from the clean face's vacuum level, with the substrate's own lines held where they are on the clean face, as spectra are aligned in practice. A measured spectrum counts from the sample's Fermi level, and so lies several eV lower, so it's the distances between the lines here, the substrate's included, that compare with one. A shift is this line less the other, so that a positive one is a higher binding energy. Its initial-state part is the change in the depth of the shell's Kohn–Sham level without a hole, and its final-state part is the rest, which is negative where the hole is better screened. Satellites, multiplets and vibrations are left out.", "method": "Plane-wave PAW DFT in VASP 6.6.1, in r²SCAN, HSE06 and PBEsol, all on that one structure, with a cutoff of 450 eV, real-space projectors, Gaussian smearing of 0.05 eV, the Γ point, and the Coulomb kernel cut off across the vacuum. The PAW files are H, N_GW, O, Hf_sv_GW and C. Each energy is the difference of two self-consistent total energies, with and without the hole (ΔSCF). The hole is spherical and has no spin, and the rest of the core is frozen. The runs have no spin. The electron leaves the slab. Our own classical correction turns the thin slab, with a hole in every cell, into a thick solid with one hole. It treats the hole as a charge in a layered dielectric (after Komsa and Pasquarello, Phys. Rev. Lett. 110, 095505, 2013), whose permittivity is the slab's own answer to a field in r²SCAN. With a hole the bands' fillings are held, with few or no empty bands, so VASP's warnings of too few bands and of their order are expected. The energy is minimised until a step gains under 3 meV, or for at most 16 steps (twice, if those still gain over 30), in PBEsol from the ground state's orbitals, and then in each other functional from the last one's. That aims at the state which grows out of the ground state, though where the hole pulls an empty level down, electrons can drift into it. Charges are Bader's, from critic2, and count the hole's own. They're only a rough guide to a shift, since a hole makes its atom's basin swell, and the border between two atoms of one element moves easily. So a species' gain of Bader electrons overstates what the hole draws from the slab, most of all where its atom is bonded to the surface. A bond here is a distance within about 0.4 Å of the sum of two covalent radii.", "scale": "The calculation gives only differences, so each functional is made to match one measured line of each element, which no shift depends on: O 1s at 539.9 eV in H2O gas (as given by Ozaki et al., 2016); C 1s at 290.84 eV in CH4 gas (as given by Wang and Chong, 2025); Hf 4f7/2 at 14.2 eV from the Fermi level in hafnium (as given by the X-Ray Data Booklet), with HSE06 made to match r²SCAN on HfCl4 gas instead; N 1s at 405.52 eV in NH3 gas (as given by Jana and Herbert, 2023). ", "known_errors": "Our lab check was on OH, water and small molecules on oxides, half of them on TiO₂. r²SCAN missed 14 measured shifts between two lines of one element in one sample by 0.30 eV on average, or 11% of their mean size (HSE06 by 0.31 eV and PBEsol by 0.29 eV), and by 1.1 at most, and had the right sign in 14 of the 14 of 0.2 eV or more. It missed 4 distances between lines of unlike elements by 0.34 eV on average, or 0.16% (HSE06 by 0.26 eV and PBEsol by 0.53 eV), and by 0.5 at most. That met our own marks. It had no case like this one, with such a species on this sort of substrate, so these values' errors may be larger. A transition metal's own line in a compound is less sure: r²SCAN missed 6 measured shifts of Ti, Cr, Fe and Co between gases by 0.45 eV on average, or 18% (HSE06 by 0.30 eV). The scale of Hf is set in a metallic crystal, and carries over to other materials less well. On such scales r²SCAN's binding energies of gases were off from measurements by -0.1 to +0.1 eV for Sn, -1.2 to -0.3 eV for Ti, -1.1 to -0.3 eV for Cr, +0.3 to +0.4 eV for Fe and +0.2 to +0.9 eV for Co (at most 0.3%), and no other element was tested. A distance between such a line and another element's has that error too, and shifts between like compounds should be surer. On the molecules by which we chose the PAW files, r²SCAN's shifts differed on average from those of all-electron PySCF, whose whole core relaxes, by 0.03 eV for O (2%; 8 molecules; 0.05 eV in the final-state part alone), 0.05 eV for C (1%; 10 molecules; 0.03 eV in the final-state part alone), 0.04 eV for Hf (2%; 3 molecules; 0.25 eV in the final-state part alone) and 0.04 eV for N (1%; 8 molecules; 0.02 eV in the final-state part alone). In tests on a few insulators and semiconductors, a line moved by 0.03 eV on average and 0.16 at most with the holes twice as far apart, at the same coverage (21 holes, in PBEsol); by 0.03 eV on average and 0.10 at most with a thicker slab (9 holes, in PBEsol); by 0.01 eV on average and 0.08 at most with a finer k-mesh (15 holes, in PBEsol); by 0.03 eV on average and 0.13 at most with a cutoff of 600 eV and exact projectors (9 holes, in r²SCAN). Between our thin slabs of one compound, the distance of the substrate's own lines from each other varies by up to about 0.4 eV (0.7 in SrTiO₃). No shift of a surface species from a free molecule was checked against measurements, and such a one also has the error of the face's vacuum level. The lines are for this coverage, and include the field of the species in the other cells. In three PBEsol tests outside metals, a quarter of the coverage moved a line by 0.14 to 0.37 eV, or 14 to 27% of the species' change to the vacuum level. A line also depends on its structure: bonds 0.02 Å shorter moved one molecule's Hf 4f by 0.22 eV.", "substrate": {"about": "Its own lines are of a hole on one atom near the clean slab's middle, which is only 5 Å under its outermost atoms, moved by their initial-state shifts to the mean of that element's atoms there.", "binding_energy_eV": {"Hf 4f7/2": {"r²SCAN": 20.8, "HSE06": 20.77, "PBEsol": 20.41}, "O 1s": {"r²SCAN": 534.71, "HSE06": 534.7, "PBEsol": 534.81}}, "standard_deviation_of_those_atoms'_levels_in_r²SCAN_eV": {"Hf": 0.02, "O": 0.16}, "electronic_permittivity_in_the_slab's_middle_in_r²SCAN": 4.3, "change_of_the_vacuum_level_from_the_clean_face's_in_r²SCAN_eV": -0.49}, "lines": [{"line": "O 1s", "atom": "O1", "which_is": "O in CHO2, bonded to C, and to 2 Hf of the surface", "atoms_like_it_with_itself": 1, "bond_lengths_ang": {"C": [1.29], "surface Hf": [2.36, 2.37]}, "height_over_the_clean_face's_outermost_heavy_atom_ang": 0.0, "binding_energy_eV": {"r²SCAN": 537.16, "HSE06": 537.13, "PBEsol": 537.13}, "shifts": [{"from": "the substrate's own line", "eV": {"r²SCAN": 2.45, "HSE06": 2.44, "PBEsol": 2.32}, "initial-state_part_in_r²SCAN_eV": 1.47, "final-state_part_in_r²SCAN_eV": 0.98}, {"from": "free HCOOH's O bonded to C", "eV": {"r²SCAN": -1.72, "HSE06": -1.74, "PBEsol": -1.83}, "initial-state_part_in_r²SCAN_eV": 0.49, "final-state_part_in_r²SCAN_eV": -2.21}], "in_r²SCAN": {"bader_charge_without_and_with_the_hole_e": [-1.29, -0.75], "species'_gain_of_bader_electrons_with_the_hole": 0.23, "correction_for_the_hole's_images_already_included_eV": 3.16}}, {"line": "C 1s", "atom": "C2", "which_is": "C in CHO2, bonded to H and 2 O", "atoms_like_it_with_itself": 1, "bond_lengths_ang": {"H": [1.1], "O": [1.23, 1.29]}, "height_over_the_clean_face's_outermost_heavy_atom_ang": 0.8, "doubt": "Its energy was slow to settle, probably as electrons drifted into a level that the hole pulls down. So every functional's value may include some or all of that transfer, and a measured line may be split, or lie higher. ", "binding_energy_eV": {"r²SCAN": 293.55, "HSE06": 293.9, "PBEsol": 293.28}, "shifts": [{"from": "free HCOOH's C bonded to H and 2 O", "eV": {"r²SCAN": -2.18, "HSE06": -2.01, "PBEsol": -2.31}, "initial-state_part_in_r²SCAN_eV": 0.21, "final-state_part_in_r²SCAN_eV": -2.39}], "in_r²SCAN": {"bader_charge_without_and_with_the_hole_e": [1.7, 0.51], "species'_gain_of_bader_electrons_with_the_hole": 0.37, "correction_for_the_hole's_images_already_included_eV": 3.16}}, {"line": "O 1s", "atom": "O3", "which_is": "O in CHO2, bonded to C, and to Hf of the surface", "atoms_like_it_with_itself": 1, "bond_lengths_ang": {"C": [1.23], "surface Hf": [2.35]}, "height_over_the_clean_face's_outermost_heavy_atom_ang": 0.6, "binding_energy_eV": {"r²SCAN": 537.1, "HSE06": 537.08, "PBEsol": 537.08}, "shifts": [{"from": "the substrate's own line", "eV": {"r²SCAN": 2.39, "HSE06": 2.39, "PBEsol": 2.26}, "initial-state_part_in_r²SCAN_eV": 1.26, "final-state_part_in_r²SCAN_eV": 1.13}, {"from": "free HCOOH's O bonded to C", "eV": {"r²SCAN": -1.78, "HSE06": -1.79, "PBEsol": -1.89}, "initial-state_part_in_r²SCAN_eV": 0.28, "final-state_part_in_r²SCAN_eV": -2.06}], "in_r²SCAN": {"bader_charge_without_and_with_the_hole_e": [-1.22, -0.7], "species'_gain_of_bader_electrons_with_the_hole": 0.22, "correction_for_the_hole's_images_already_included_eV": 3.21}}, {"line": "Hf 4f7/2", "atom": "Hf4", "which_is": "surface Hf bonded to 6 O, and to O of the species", "atoms_like_it_with_itself": 1, "bond_lengths_ang": {"O": [2.0, 2.02, 2.13, 2.16, 2.21, 2.22], "species O": [2.37]}, "height_over_the_clean_face's_outermost_heavy_atom_ang": -1.6, "binding_energy_eV": {"r²SCAN": 20.91, "HSE06": 20.89, "PBEsol": 20.51}, "shifts": [{"from": "the substrate's own line", "eV": {"r²SCAN": 0.11, "HSE06": 0.12, "PBEsol": 0.1}, "initial-state_part_in_r²SCAN_eV": -0.05, "final-state_part_in_r²SCAN_eV": 0.16}], "in_r²SCAN": {"bader_charge_without_and_with_the_hole_e": [2.63, 2.78], "correction_for_the_hole's_images_already_included_eV": 2.94}}, {"line": "N 1s", "atom": "N5", "which_is": "surface N bonded to 3 H and Hf", "atoms_like_it_with_itself": 1, "bond_lengths_ang": {"H": [1.01, 1.01, 1.02], "Hf": [2.41]}, "hydrogen_bonds": ["donated to O, 2.25 Å from the H"], "height_over_the_clean_face's_outermost_heavy_atom_ang": 0.9, "binding_energy_eV": {"r²SCAN": 405.19, "HSE06": 405.26, "PBEsol": 405.05}, "in_r²SCAN": {"bader_charge_without_and_with_the_hole_e": [-1.28, -1.3], "correction_for_the_hole's_images_already_included_eV": 3.29}}, {"line": "Hf 4f7/2", "atom": "Hf6", "which_is": "surface Hf bonded to 5 O and N, and to O of the species", "atoms_like_it_with_itself": 2, "bond_lengths_ang": {"O": [2.01, 2.07, 2.12, 2.19, 2.22], "N": [2.22], "species O": [2.35]}, "height_over_the_clean_face's_outermost_heavy_atom_ang": -1.2, "binding_energy_eV": {"r²SCAN": 20.78, "HSE06": 20.76, "PBEsol": 20.4}, "shifts": [{"from": "the substrate's own line", "eV": {"r²SCAN": -0.02, "HSE06": -0.01, "PBEsol": -0.01}, "initial-state_part_in_r²SCAN_eV": -0.18, "final-state_part_in_r²SCAN_eV": 0.16}], "in_r²SCAN": {"bader_charge_without_and_with_the_hole_e": [2.62, 2.76], "range_of_the_like_atoms'_initial-state_shifts_from_this_one_eV": [0.0, 0.2], "correction_for_the_hole's_images_already_included_eV": 2.98}}], "agreement_of_the_functionals": {"shifts_whose_sign_they_agree_on": 6, "shifts_whose_sign_they_disagree_on": 0, "other_shifts_within_0.1_eV_of_zero_in_one_or_more": 1, "their_mean_span": "0.11 eV, or 8% of the shifts' mean size"}, "clean_face's_top_atoms'_binding_energies_in_r²SCAN_eV": ["N bonded to 2 H and 2 Hf, 0.0 Å deep: 402.16", "Hf bonded to 5 O and N, 1.3 Å deep: 20.60", "O bonded to H and 2 Hf, 0.9 Å deep: 535.74", "Hf bonded to 6 O and N, 1.6 Å deep: 20.81", "O bonded to 2 Hf, 0.4 Å deep: 534.07", "O bonded to 3 Hf, 1.8 Å deep: 534.58", "O bonded to 4 Hf, 2.9 Å deep: 535.05"], "structure": {"about": "In Å, with z along the outward normal. The atoms with lines are numbered, and the rest of the species and the slab's nearest atoms follow.", "cell_ang": [[10.179, 0.0, 0.0], [0.0, 10.368, 0.0], [0.0, 0.0, 24.0]], "atoms": ["O1 0.00 0.00 0.00", "C2 0.74 -0.69 0.79", "O3 1.14 -1.85 0.66", "Hf4 -1.55 -0.78 -1.61", "N5 1.47 2.54 0.98", "Hf6 0.56 -3.20 -1.18", "H 1.05 -0.17 1.72", "H 0.82 3.19 1.41", "H 1.56 1.75 1.60", "H 2.40 2.96 0.92", "O -1.11 -2.35 -0.46", "O -3.33 -1.70 -1.85", "O 1.86 -1.76 -1.90", "O 0.04 -4.71 -2.56", "O -2.60 0.89 -0.80", "O -2.26 -0.06 -3.52", "O 2.42 -4.30 -0.80", "O 0.02 0.46 -2.56", "O -0.44 -2.20 -2.90", "N -0.21 -4.87 0.07", "Hf 0.64 1.93 -1.20", "H 3.11 1.56 -0.60", "H 3.03 -3.59 -0.49", "H 0.56 -5.46 0.35", "H -1.97 1.64 -0.52", "H -2.05 -3.52 -0.59", "O 2.48 0.85 -0.89", "O -0.92 2.83 -0.38", "H -0.73 -4.62 0.90", "O 1.81 3.46 -1.79", "O 4.23 2.86 -0.39"]}, "run_times": ["the ground state of a slab in VASP, in PBEsol and then r²SCAN and then HSE06, with its answer to a field (133 atoms): 1,917 s on 16 vCPUs (AMD EPYC).", "a core hole of a slab in VASP, in PBEsol and then r²SCAN and then HSE06, 6 runs (133 atoms): 1,152 to 1,681 s each on 16 vCPUs (AMD EPYC, Intel Xeon)."]}